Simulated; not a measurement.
{"formula": "RbCo(SO4)2", "space_group": "C2/m", "property": "effective masses", "method": {"name": "r²SCAN+U without spin–orbit coupling or phonons, as the bare bands' conductivity masses, averaged over each edge's carriers at 300 K", "program": "The DFT code and BoltzTraP2 26.3.1"}, "notes": ["A carrier's mass is the harmonic mean over directions.", "The distance to the next band is the least at one k-point, among the states within 0.1 eV of the edge.", "The masses are averaged over magnetic domains.", "The moments are held in their order, which a real crystal may have lost at 300 K. Another order, even of nearly the same energy, can halve or double a heavy mass.", "Values are capped at 50 mₑ. A heavier mass is only rough, and the interpolation's noise can make it far too light.", "These masses can depend strongly on the U, and with the same U two codes differed by a quarter in one of our tests. Real carriers in such a crystal may hop as small polarons, which are left out.", "The remaining notes are on the crystal's structure and ground state.", "In our tests on oxides, the gap in r²SCAN with a U missed measured ones by 0.5 eV on average, and was about as often too wide as too narrow.", "r²SCAN+U can choose the wrong magnetic order, or give one to a crystal that really has none."], "caution": "Some of these results are doubtful; see the notes after them.", "structure": {"cell": {"a": 8.114, "b": 5.189, "c": 8.15, "beta": 96.29}, "sites": [["Rb", "2a", 0, 0, 0], ["Co", "2c", 0, 0, 0.5], ["S", "4i", 0.3757, 0, 0.6882], ["O", "4i", 0.2435, 0, 0.5487], ["O", "4i", 0.3172, 0, 0.8499], ["O", "8j", 0.0176, 0.2677, 0.3274]], "relaxed_in": "r²SCAN+U (U = 2.3 eV on Co)", "starting_structure": "a calculated one from the Alexandria database"}, "values": {"electron_mass_mₑ": 6.1, "electron_masses_by_direction_mₑ": {"along a": 3.1, "along b": 6.1, "normal to the ab plane": "over 50"}, "electron_density_of_states_mass_mₑ": 8.5, "effective_density_of_conduction_states_at_300_K_per_cm3": 6.2e+20, "distance_to_the_next_conduction_band_of_its_spin_eV": 0.21, "hole_mass_mₑ": 6.3, "hole_masses_by_direction_mₑ": {"at 3° from a": 3.9, "along b": 5.0, "at 3° from the normal to the ab plane": 44}, "hole_density_of_states_mass_mₑ": 8.9, "effective_density_of_valence_states_at_300_K_per_cm3": 6.6e+20, "distance_to_the_next_valence_band_of_its_spin_eV": 0.06}, "ground_state": {"method": "r²SCAN+U", "program": "dft", "energy_above_hull_meV_per_atom": 0, "magnetic_order": "antiferromagnetic", "kind_of_order_is_decided_in_this_method": false}, "notes_on_the_results": {"notes": ["Electrons: 3.07 mₑ along a, 6.11 along b and 10000 normal to the ab plane, with a harmonic mean of 6.13. Their density-of-states mass, with all bands and valleys, is 8.47 mₑ. At the edge's own wavevector, the next band of its spin lies 0.31 eV higher. Among the states within 0.1 eV of the edge, that vertical distance falls to about 0.21 eV.", "The gap of these bands, 1.23 eV, is well under HSE06's, 2.49, but HSE06 can overstate the gaps of such compounds, so either may be the nearer.", "The magnetic cell is twice as large as the crystal's primitive cell. That folds the bands, so the next band can be the same one, brought from another wavevector.", "The remaining notes are on the crystal's structure and ground state.", "In its magnetic order, a distortion shifts atoms by up to 0.01 Å, which is averaged out in the structure that is given."], "on_the_method": {"known_error": "We have no test on magnets or on bands as narrow as its electrons' and holes', whose masses depend strongly on the functional and the U, and whose real carriers often hop as small polarons."}}, "run_times": {"this_property": ["r²SCAN+U single point with band energies, 6 runs (24 atoms, 128 k-points, spin-polarised): from 38 s (bands at 1 k-point) to 2.1 min (bands at 320 k-points) on 16 vCPUs (Intel Xeon), summing to 6.8 min.", "BoltzTraP2, band interpolation and Boltzmann transport (24 atoms, 16 bands, 462 irreducible k-points): 8 s on 4 vCPUs (Intel Xeon).", "Together these used 1.8 vCPU-hours."]}}